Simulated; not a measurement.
{"formula": "Sr3Fe2O5", "space_group": "Cmmm", "property": "altermagnetism and spin splitting", "method": {"name": "r²SCAN+U (U = 2.5 eV on Fe)", "program": "dft", "known_error": "Its classing of a given order agreed with a second analysis for all 137 antiferromagnets in our tests, so it is as sure as the calculated order and structure."}, "notes": ["The remaining notes are on the crystal's structure and ground state.", "A real form can lie above another if it is made at high pressure or temperature. DFT can also misrank two forms, as r²SCAN puts rutile above anatase, and hcp Co above bcc.", "In our tests on oxides, the gap in r²SCAN with a U missed measured ones by 0.5 eV on average, and was about as often too wide as too narrow.", "r²SCAN+U can choose the wrong magnetic order, or give one to a crystal that really has none."], "caution": "The crystal's structure or ground state is in some doubt; see the notes after the results.", "structure": {"cell": {"a": 4.047, "b": 20.872, "c": 3.361}, "sites": [["Sr", "2a", 0, 0, 0], ["Sr", "4i", 0, 0.1878, 0], ["Fe", "4j", 0, 0.4035, 0.5], ["O", "2c", 0.5, 0, 0.5], ["O", "4j", 0, 0.0958, 0.5], ["O", "4j", 0, 0.3083, 0.5]], "relaxed_in": "r²SCAN+U (U = 2.5 eV on Fe)", "starting_structure": "a calculated one from the Materials Project"}, "values": {"is_altermagnet": false, "largest_spin_moment_within_a_sphere_μB": 3.37}, "measured": ["Measured on Sr3Fe2O5 (Immm): ordered moment 2.76 μB (for Fe, at 1.4 K, by neutron diffraction, on a powder)."], "ground_state": {"method": "r²SCAN+U", "program": "dft", "energy_above_hull_meV_per_atom": 88, "magnetic_order": "antiferromagnetic"}, "notes_on_the_results": {"notes": ["In the calculated order, spins are opposed in all of the Fe–Fe pairs at 3.36 Å and in all at 4.03 Å. The real crystal's pattern can be another.", "It isn't an altermagnet, since a translation takes one spin's atoms to the other's, which makes the two spins' bands the same at every k-point. None of the orders that were searched is one.", "The remaining notes are on the crystal's structure and ground state.", "Another structure of this formula, one from the Materials Project in space group Immm, lies 73 meV per atom below the crystal.", "The lowest calculated mixture of competing phases rests on the fitted energy of Fe, with which that metal's compounds are usually off by 0.1 eV for each of its atoms, and seldom by over 0.3. Alloys and other metal-rich compounds of Fe are left out in r²SCAN+U, and one of them might lower the mixture."]}}